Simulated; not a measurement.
{"formula": "RaCo2(PO4)2·H2O", "space_group": "C2", "property": "magnetic ground state among collinear orders", "method": {"name": "r²SCAN+U (U = 2.3 eV on Co)", "program": "dft", "known_error": "On oxides and halides with a U in our tests, it told rightly whether a magnet has a net moment or is an antiferromagnet in 158 of 184, missed measured ordered moments by 0.3 μB on average, and gave an order to 10 of 11 that really have none."}, "notes": ["The moments are spins alone, and a site's is that within a sphere whose radius is about 0.4 of its atom's shortest bond.", "The values with spin–orbit coupling rest on a further run, with no atom moved and the spins started along c. All the others leave it out.", "Nearly all the compounds of Ra from which the hull is built are copies of like elements' compounds, so a missing competing phase is likelier than usual.", "In our tests on oxides, the gap in r²SCAN with a U missed measured ones by 0.5 eV on average, and was about as often too wide as too narrow."], "caution": "Some of these results are doubtful; see the notes after them.", "structure": {"cell": {"a": 9.303, "b": 4.92, "c": 8.474, "beta": 91.71}, "sites": [["Ra", "2a", 0, 0, 0], ["Co", "4c", 0.1685, 0.4391, 0.6445], ["H", "4c", 0.0587, 0.0538, 0.435], ["P", "4c", 0.1538, 0.507, 0.2659], ["O", "2b", 0, 0.1696, 0.5], ["O", "4c", 0.0061, 0.5503, 0.7843], ["O", "4c", 0.1827, 0.2009, 0.2598], ["O", "4c", 0.1824, 0.6331, 0.433], ["O", "4c", 0.2486, 0.1698, 0.8419]], "relaxed_in": "r²SCAN+U (U = 2.3 eV on Co)", "starting_structure": "a guess, made by putting other elements into another crystal's structure, with its cell estimated from like compounds, by learned potentials and a fit to DFT's volumes"}, "values": {"magnetic_order": "antiferromagnetic", "kind_of_order_is_decided_in_this_method": true, "net_moment_μB_per_formula_unit": 0.0, "site_moments_μB": {"Co": [2.6, -2.6]}, "with_spin_orbit": {"sizes_of_spin_moments_μB": {"Co": 2.59}}, "without_it_on_the_same_k_points": {"sizes_of_spin_moments_μB": {"Co": 2.6}}, "list_of_orders": [{"order": "the ground state's order (spins opposed in all of the Co–Co pairs at 3.82 Å, none at 3.92 Å and none at 6.64 Å)", "energy_meV_per_magnetic_atom": -8.2}, {"order": "spins opposed in all of the Co–Co pairs at 3.82 Å, none at 3.92 Å and all at 6.64 Å", "energy_meV_per_magnetic_atom": -8.1}, {"order": "spins opposed in all of the Co–Co pairs at 3.82 Å, all at 3.92 Å and none at 6.64 Å", "energy_meV_per_magnetic_atom": -7.6}, {"order": "spins opposed in all of the Co–Co pairs at 3.82 Å, all at 3.92 Å and all at 6.64 Å", "energy_meV_per_magnetic_atom": -6.9}, {"order": "parallel spins", "energy_meV_per_magnetic_atom": 0}]}, "ground_state": {"method": "r²SCAN+U", "program": "dft", "energy_above_hull_meV_per_atom": 9}, "notes_on_the_results": {"notes": ["By their coarse meshes of k-points, the list's energies can be several meV off.", "Spins are opposed in all of the Co–Co pairs at 3.82 Å and in none at 3.92 Å.", "This is the lowest state found from 11 collinear starts. The list's distances and energies, per Co, are from rougher runs with fewer k-points, on the structure relaxed from parallel spins. With the full k-points, and relaxed only where that promised a gain, this state lies 7.5 meV per Co below parallel spins. Relaxing this order promised next to no gain, so its structure is the one to which the parallel start relaxed. The list leaves out further states, from −5.2 up.", "The electrons with a U may settle in several states, and this is the lowest that a search found in this cell."]}}